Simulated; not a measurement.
{"formula": "CrThS3", "space_group": "Pnma", "property": "electronic permittivity and Born charges", "method": {"name": "HSE06 perturbation theory, with the ions held, on the structure from r²SCAN, in its magnetic order and averaged over that order's domains", "program": "dft", "known_error": "In our tests of HSE06 on 15 magnetic insulators, beside four in which it gave no value or didn't finish, the electronic permittivity was typically 6% from the measured one, and no crystal's mean error was much over 10%, except in two compounds of Eu, whose values were 20 and 51% too high."}, "notes": ["The indices and the reflectance, at normal incidence, hold well below the gap and above the vibrations, and the polarisability is by Clausius and Mossotti's relation. A single permittivity is a mean over directions, and the single index and the reflectance follow from the mean electronic permittivity. The principal indices are listed lowest first, and the birefringence is their spread.", "Tensors have x along a and y in the plane of a and b, and a Born tensor is that of the atom at its site's listed position, with a row for each direction of the field. An element's sites are numbered in the structure's order.", "The structure's stability wasn't tested in HSE06.", "The values leave out spin–orbit coupling.", "The remaining notes are on the crystal's structure and ground state.", "r²SCAN can choose the wrong magnetic order, or give one to a crystal that really has none."], "caution": "Some of these results are doubtful; see the notes after them.", "structure": {"cell": {"a": 7.478, "b": 8.921, "c": 6.239}, "sites": [["Cr", "4a", 0, 0, 0], ["Th", "4c", 0.1166, 0.25, 0.452], ["S", "4c", 0.4599, 0.25, 0.6352], ["S", "8d", 0.1673, 0.5567, 0.6757]], "relaxed_in": "r²SCAN", "starting_structure": "a calculated one from the Materials Project"}, "values": {"electronic_permittivity": 7.96, "refractive_index": 2.82, "principal_refractive_indices": [2.751, 2.793, 2.917], "birefringence": 0.165, "reflectance_below_the_gap": 0.227, "electronic_polarisability_Å3_per_formula_unit": 17.4, "electronic_permittivity_tensor": [[8.51, 0, 0], [0, 7.8, 0], [0, 0, 7.57]], "born_charges_e": [{"site": "Cr", "mean": 1.57, "tensor": [[1.72, -0.26, 0.01], [-0.07, 1.53, -0.29], [0.06, -0.08, 1.47]]}, {"site": "Th", "mean": 5.87, "tensor": [[6.29, 0, -0.11], [0, 5.71, 0], [0.2, 0, 5.62]]}, {"site": "S1", "mean": -2.31, "tensor": [[-2.37, 0, -0.83], [0, -2.09, 0], [-0.85, 0, -2.48]]}, {"site": "S2", "mean": -2.57, "tensor": [[-2.82, 0.08, -0.3], [0.1, -2.58, -0.46], [-0.38, -0.43, -2.31]]}]}, "ground_state": {"method": "r²SCAN", "program": "dft", "energy_above_hull_meV_per_atom": 0, "magnetic_order": "antiferromagnetic"}, "notes_on_the_results": {"notes": ["Where the gap without exact exchange is narrow or closed, as it is here, HSE06's electronic permittivity can be far off.", "The remaining notes are on the crystal's structure and ground state.", "In its magnetic order, a distortion shifts atoms by up to 0.03 Å, which is averaged out in the structure that is given.", "Without a U, the gap in r²SCAN of a compound with moments on an open d shell can be several times too narrow."]}, "run_times": {"this_property": ["HSE06 single point (40 atoms, 12 k-points, spin-polarised): 2.1 min on 16 vCPUs (AMD EPYC).", "HSE06 DFPT permittivity and Born charges with their ground state (40 atoms, 12 k-points, further k-points of its own for the field's response, spin-polarised): 21 min on 32 vCPUs (AMD EPYC).", "Together these used 12 vCPU-hours."]}}